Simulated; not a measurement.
{"step": "SiN* → N* + Si*", "face": "NiSi₂(111)", "about": "Part of a survey of atoms and small clusters of C, B, Si and P, some with N or O, which a precursor or co-reactant might leave in the thermal atomic layer deposition of NiSi2 on itself. The slab was cut from the crystal at rev-vdW-DF2's lattice (a = 5.437 Å), and is 10.9 Å thick, with its lowest 50% of atoms held and Si outermost. In rev-vdW-DF2 it had the lowest surface energy of 18 endings of 9 low-index faces that aren't polar, each in its smallest cell, at chemical potentials midway between those of the film's equilibria with its two neighbouring solids. In rev-vdW-DF2's tests of this slab with Cl, CO and an adatom, a finer k-mesh than the energies' moved an energy of adsorption by up to 0.02 eV (2.5%), a wider cell (where the site was the same) by 0.009 eV (1.1%), and more held layers by 0.01 eV (1.2%), where the percentages are of those energies' mean size.", "method": "Plane-wave PAW DFT in our DFT code. rev-vdW-DF2 made the structures and vibrations, from starts that learned potentials proposed, and r²SCAN+rVV10, optB88-vdW and RPBE are single points on those structures. optB88-vdW is close kin to rev-vdW-DF2, so their agreement shows little, and RPBE has no dispersion, so it binds large fragments too weakly. A star marks what is adsorbed. Each fragment is alone in its cell on a clean face, where a film that grows is crowded and rough. Energies are electronic, with no zero-point energy unless they say so. The slab is Ni36Si72, with its lowest 54 atoms held, in a cell of 1.15 nm² by 25 Å, with a dipole correction. Its k-mesh is 2×2 shifted for structures and 3×3 shifted for energies, which are extrapolated from a Gaussian smearing of 0.2 eV. Each energy had a search for lower electronic states. rev-vdW-DF2's also tested for a magnet, and the other methods have spin only where it found one. Wavenumbers are with the slab held still, so by the reduced mass the stretch of a bond to one of its atoms is too low, by up to about half where that atom is much the lighter. Reactants and products are each at their lowest found, and apart, from runs that aren't among those timed here. Atoms count as bonded within 1.22 times the sum of their covalent radii plus 0.1 Å, and hollows of different stacking aren't told apart.", "search": "The learned potential PET-MAD began 18 scans and 40 guesses with the bonds half made, and refined the lowest, which it also tried at 24 other places. Another learned potential climbed from 32 copies of the lowest tops. DFT tried 2 of the lowest paths, and a lower one may exist. Moves between sites and conformers are taken to be faster than the step. One calculator jumped between all these structures, which is the likely cause of any warning on its trajectory's energy.", "known_errors": ["Against 15 barriers of small molecules on Ru, Rh, Ir and NiAl, derived from measurements (three are those of functionals that match molecular beams, one of them RPBE), the mean absolute error was 0.41 eV (46% of the mean size) in rev-vdW-DF2, 0.50 (55%) in r²SCAN+rVV10, 0.35 (39%) in optB88-vdW and 0.16 (18%) in RPBE. On average rev-vdW-DF2 put the 7 from the gas 0.56 eV (77%) too low, the 5 splittings on the surface 0.29 eV (31%) too low and the 3 recombinations 0.28 eV (22%) too high. In rev-vdW-DF2, 29 differences between them of over 0.2 eV (0.87 on average) were 58% off, and 86% had the right sign. So rev-vdW-DF2 missed our pass mark (0.2 eV and 25%, with differences under 50% off and 85% right in sign). RPBE met it. Trends between faces are barely tested. No measured case had a halogen, a precursor or a large ligand, or was on Mo or a silicide.", "No measured case had B, Si, P, a bare cluster or a C–C scission, and the error in an energy of formation grows with each atom.", "A random 162 steps were searched again on PET-MAD alone, about three times as hard and from another seed. In rev-vdW-DF2 its top was over 0.1 eV lower (about 14% of a typical barrier) in 24, and that much higher in 11. Only 10 of the lower ones were converged saddles that lead to the products, and those were at most 0.5 eV lower.", "As a test of the program alone, VASP made r²SCAN+rVV10 single points on the same structures for 1099 steps of smaller fragments without spin. Its barriers differed from our DFT code's by a mean 0.004 eV (0.6% of their mean size), and by at most 0.03."], "outcome": "The top is a saddle that was converged on DFT's forces, with a negative curvature along its mode. DFT relaxations from its two sides gave the structures before and after it. Those could stop at 0.05 eV/Å, so either may be a shelf and no true minimum.", "top_above_the_reactants_eV": {"rev-vdW-DF2": 1.08, "r²SCAN+rVV10": 1.31, "optB88-vdW": 1.07, "RPBE": 1.03, "range": "0.28 eV, 25% of their mean size (0.24 eV without RPBE)"}, "reaction_energy_eV": {"rev-vdW-DF2": 0.72, "r²SCAN+rVV10": 1.03, "optB88-vdW": 0.62, "RPBE": 0.56, "range": "0.47 eV, 64% of their mean size (0.41 eV without RPBE)", "signs": "agree"}, "rates": {"about": "By transition-state theory, at kT/h over the highest in free energy of the top and the two sides, with no tunnelling, diffusion or count of equivalent paths. Where two fragments meet, a constant is per site, and is to be multiplied by both coverages. The adsorbate's atoms vibrate harmonically on a rigid slab, with imaginary modes and those under 50 cm⁻¹ raised to that, which understates the entropy of what is loosely bound.", "°C": [200, 300, 400], "forward": {"rev-vdW-DF2_zero_point_change_to_the_top_eV": -0.02, "rev-vdW-DF2_prefactor_over_the_top_at_300_°C_per_s": "2.7e+12", "log10_rate_constant_per_s": {"rev-vdW-DF2": [1.1, 3.1, 4.5], "r²SCAN+rVV10": [-1.3, 1.1, 2.8], "optB88-vdW": [1.2, 3.2, 4.6], "RPBE": [1.7, 3.6, 4.9], "range": [3.0, 2.5, 2.1], "range_without_RPBE": [2.5, 2.1, 1.8]}}, "backward": {"rev-vdW-DF2_zero_point_change_to_the_top_eV": -0.01, "rev-vdW-DF2_prefactor_over_the_top_at_300_°C_per_s": "4.1e+12", "log10_rate_constant_per_s": {"rev-vdW-DF2": [8.8, 9.5, 10.0], "r²SCAN+rVV10": [9.6, 10.2, 10.5], "optB88-vdW": [7.8, 8.7, 9.3], "RPBE": [7.7, 8.6, 9.2], "range": [1.9, 1.6, 1.3], "range_without_RPBE": [1.8, 1.5, 1.2]}}}, "in_rev-vdW-DF2": {"apart": {"SiN*": "N to 1 Ni and 1 Si; Si to 1 Ni and 2 Si", "N*": "N to 1 Ni and 2 Si", "Si*": "Si to 1 Ni and 3 Si"}, "along_the_path": {"before": {"eV_against_the_top_on_the_structures_mesh": -1.13, "parting_N1–Si2_Å": 1.69, "bonded": "N to 1 Ni and 1 Si; Si to 1 Ni and 2 Si"}, "top": {"eV_against_the_top_on_the_structures_mesh": 0.0, "parting_N1–Si2_Å": 2.36, "bonded": "N to 1 Ni and 2 Si; Si to 1 Ni and 3 Si"}, "after": {"eV_against_the_top_on_the_structures_mesh": -0.17, "parting_N1–Si2_Å": 2.95, "bonded": "N to 1 Ni and 2 Si; Si to 2 Ni and 4 Si"}}, "at_the_top": {"bonds_to_the_slab_Å": {"N1–Si(s)": [1.77, 1.78], "N1–Ni(s)": [2.09], "Si2–Si(s)": [2.36, 2.45, 2.81], "Si2–Ni(s)": [2.49]}, "own_bonds_Å": {"N1–Si2": 2.36}, "bader_charge_e": -1.51, "bader_charges_e": {"N1": -1.86, "Si2": 0.35}, "work_function_eV": {"clean": 4.74, "with_it": 4.73}, "d_band_centre_of_the_bonded_atoms_when_clean_eV": -2.67, "largest_move_of_a_slab_atom_Å": 1.16, "wavenumbers_cm-1": "127i 233 270 320 458 640", "structure_Å": "N1 0.00 0.00 1.09; Si2 -1.79 1.53 1.24; Ni(s) -0.49 0.83 -0.76; Si(s) -1.57 -0.77 0.78; Si(s) 1.46 -0.34 0.15; Si(s) -2.37 1.97 -1.47; Si(s) -0.40 3.13 0.03"}}, "notes_on_the_results": {"doubts": ["The top moves an atom of the slab by 1.16 Å, so it doesn't simply lie on the face as that was cut."]}, "run_times": ["a search for a fragment's poses with the learned potential PET-MAD (110 atoms): 155 s on 16 vCPUs (AMD EPYC).", "a search for a step's saddles with the learned potential PET-MAD (110 atoms): 1,175 s on 16 vCPUs (AMD EPYC).", "rev-vdW-DF2 search for a saddle and its ends in our DFT code, with the learned potential PET-MAD choosing the steps (110 atoms): 1,519 s on 16 vCPUs (Intel Xeon).", "rev-vdW-DF2 relaxation of a slab in our DFT code (108 atoms): 33 s on 16 vCPUs (AMD EPYC).", "rev-vdW-DF2 single point on a slab in our DFT code, with a search for lower electronic states, 3 runs (108 to 110 atoms): 17 to 921 s each on 16 vCPUs (AMD EPYC, Intel Xeon).", "r²SCAN+rVV10 single point on a slab in our DFT code, with a search for lower electronic states, 2 runs (108 to 110 atoms): 141 to 209 s each on 16 vCPUs (AMD EPYC).", "optB88-vdW single point on a slab in our DFT code, with a search for lower electronic states, 2 runs (108 to 110 atoms): 29 to 51 s each on 16 vCPUs (AMD EPYC).", "RPBE single point on a slab in our DFT code, with a search for lower electronic states, 2 runs (108 to 110 atoms): 36 to 45 s each on 16 vCPUs (AMD EPYC).", "searches for saddles and their ends with a learned potential, and not DFT (110 atoms): 10 s on one shared H100.", "rev-vdW-DF2 force constants of an adsorbate by finite differences in our DFT code (110 atoms): 186 s on 16 vCPUs (AMD EPYC)."]}